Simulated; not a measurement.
{"formula": "CsHSeO4", "space_group": "P2_1/c", "property": "relaxed structure and formation energy", "method": {"name": "r²SCAN", "program": "dft", "known_error": "On oxides and halides in our tests, it missed measured formation enthalpies by 0.07 eV per atom and volumes by 1% on average. Its competing phases and elements may have used one too. Put on one zero, their energies agreed within 0.13 meV per atom in nine of ten, but about one magnetic run in fifty ended in another state."}, "notes": ["A learned potential took the relaxation's first steps, and DFT finished it. No distortion of lower symmetry was looked for, except any that an order of spins or orbitals brings, so the crystal may be unstable against one.", "The hull is built from a list of measured and predicted phases of these elements, in the same method. Most of those were relaxed by a learned potential and then loosely by DFT, which in a few left the potential's cell as it was.", "A label such as O1 counts that element's sites, in the structure's order.", "The formation energy is relative to bcc Cs, H₂ molecules, trigonal Se and O₂ molecules.", "The gap in r²SCAN is typically 20 to 30% too narrow, by our tests."], "values": {"formation_energy_eV_per_atom": -1.202, "energy_above_hull_meV_per_atom": 0, "cohesive_energy_eV_per_atom": 3.62, "band_gap_eV": 4.7, "gap_is_direct": true, "least_direct_gap_eV": 4.7, "density_g_per_cm3": 3.72, "volume_Å3_per_atom": 17.67, "magnetic_order": "none", "dimensions_of_bonding": 3, "is_polar": false, "nearest_neighbours_Å": {"H–O": 1.01, "Se–O": 1.62, "Cs–O": 3.1}, "neighbours": {"Cs": "10 O at 3.10 to 3.61 Å [2 more O at 4.04 to 4.13 Å]", "H": "1 O at 1.01 Å, facing 1 O at 1.59 Å (O–H···O 172°)", "Se": "4 O (2 at 1.62, 1 at 1.64 and 1 at 1.74 Å) [SeO₄ tetrahedron, angles 101 to 114°]", "O1 and O2": "1 Se at 1.62 Å and 3 Cs at 3.10 to 3.39 Å", "O3": "1 H at 1.59 Å (bonded to another atom), 1 Se at 1.64 Å and 2 Cs at 3.18 and 3.35 Å", "O4": "1 H at 1.01 Å, 1 Se at 1.74 Å and 2 Cs at 3.32 and 3.61 Å"}, "shortest_distances_of_other_pairs_Å": {"Cs–Se": 3.93}, "lowest_mixture_of_other_formulas": [{"formula": "Cs3(HSeO4)(SeO4)", "space_group": "P2_1/m", "share_of_atoms": 0.5, "formation_energy_eV_per_atom": -1.389, "structure_is_from": "the Materials Project"}, {"formula": "CsH3Se2O8", "space_group": "P2_1/c", "share_of_atoms": 0.5, "formation_energy_eV_per_atom": -0.987, "structure_is_from": "the Materials Project"}], "energy_above_that_mixture_meV_per_atom": -14}, "structure": {"cell": {"a": 8.008, "b": 8.534, "c": 7.765, "beta": 111.24}, "sites": [["Cs", "4e", 0.2082, 0.1285, 0.2075], ["H", "4e", 0.3915, 0.7065, 0.9656], ["Se", "4e", 0.2548, 0.627, 0.2237], ["O", "4e", 0.1097, 0.734, 0.6396], ["O", "4e", 0.1779, 0.0177, 0.8078], ["O", "4e", 0.3516, 0.5671, 0.0817], ["O", "4e", 0.4358, 0.7097, 0.4003]], "relaxed_in": "r²SCAN", "before_relaxation": {"source": "a calculated one from the Materials Project", "space_group": "P2_1/c", "cell": {"a": 8.156, "b": 8.686, "c": 7.964, "beta": 110.48}, "sites": [["Cs", "4e", 0.2061, 0.1252, 0.2063], ["H", "4e", 0.3896, 0.7076, 0.9616], ["Se", "4e", 0.2558, 0.6276, 0.2207], ["O", "4e", 0.1071, 0.7364, 0.6416], ["O", "4e", 0.1843, 0.0205, 0.8047], ["O", "4e", 0.3522, 0.5724, 0.0765], ["O", "4e", 0.4348, 0.7121, 0.393]]}}, "notes_on_the_results": {"notes": ["Another structure of this formula, one from our own calculations in space group P2_1, is level with the crystal, and has nearly the same volume.", "No moments survive from a start with parallel spins.", "The band gap is direct, at Γ. The valence bands are as high at the zone-boundary point k = (0.5, 0, 0), to within 0.01 eV. Here k is in the reciprocal axes of the conventional cell."]}, "run_times": {"relaxation_and_ground_state": ["r²SCAN single point, 2 runs (28 atoms): 11 s (3×3×3 k-mesh, spin-polarised) and 14 s (72 k-points) on 16 vCPUs (AMD EPYC).", "r²SCAN relaxation (28 atoms, 3×3×3 k-mesh, 8 steps): 17 s on 16 vCPUs (AMD EPYC).", "r²SCAN single point with band energies, 2 runs (28 atoms, 3×3×3 k-mesh): 12 s (bands at 20 k-points) and 19 s (bands at 71 k-points) on 16 vCPUs (AMD EPYC).", "Together these used 19 vCPU-minutes."]}}